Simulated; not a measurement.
{"formula": "Cs2KNiF6", "space_group": "I4/mmm", "property": "Bader charges", "method": {"name": "r²SCAN+U (U = 2.4 eV on Ni), with Bader's analysis of the density", "program": "our DFT code", "known_error": "In our tests on over 100 crystals, our DFT code's and VASP's mean charges of an element differed by 0.01 e in the median, and by about 0.3 e at most, in perchlorates, where our DFT code's match a calculation with all the electrons."}, "notes": ["Sites are numbered by element in the order of the structure's list, and are given only where an element's atoms differ by 0.05 e or more.", "A Bader charge is not an oxidation state: in a salt it's usually smaller, and in an alloy it also counts how the atoms share the space.", "Our own script averages the atoms' charges, and gives any maximum of the density on a bond between two like atoms of a non-metal or metalloid to those atoms.", "The remaining notes are on the crystal's structure and ground state.", "In our tests on five chlorides and bromides, the gap in r²SCAN with a U was up to 1.5 eV too narrow. We have tested no fluoride, whose gap may be several eV too narrow.", "r²SCAN+U can choose the wrong magnetic order, or give one to a crystal that really has none.", "With a U, an order of the d orbitals can distort a crystal far more than it really does."], "caution": "The crystal's structure or ground state is in some doubt; see the notes after the results.", "structure": {"cell": {"a": 6.368, "c": 8.756}, "sites": [["Cs", "4d", 0, 0.5, 0.25], ["K", "2a", 0, 0, 0], ["Ni", "2b", 0, 0, 0.5], ["F", "4e", 0, 0, 0.2954], ["F", "8h", 0.2854, 0.2854, 0]], "relaxed_in": "r²SCAN+U (U = 2.4 eV on Ni)", "starting_structure": "a calculated one from the Materials Project"}, "values": {"mean_charges_e": {"Cs": 0.92, "K": 0.89, "Ni": 1.74, "F": -0.75}, "charges_of_unlike_sites_e": {"F1": -0.69, "F2": -0.77}, "mean_basin_volumes_Å3": {"Cs": 32.8, "K": 17.9, "Ni": 7.0, "F": 14.5}}, "ground_state": {"method": "r²SCAN+U", "program": "our DFT code", "energy_above_hull_meV_per_atom": 0, "magnetic_order": "ferromagnetic", "kind_of_order_is_decided_in_this_method": false}, "notes_on_the_results": {"notes": ["The remaining notes are on the crystal's structure and ground state.", "The crystal's relaxation began in space group Fm-3m with 10 atoms in the primitive cell, and didn't keep that symmetry.", "The magnetic order is undecided, since the lowest states are too close to rank with confidence."]}, "run_times": {"this_property": ["Our DFT code, r²SCAN+U single point with Bader charges (10 atoms, 192 k-points, spin-polarised): 27 s on 4 vCPUs (AMD EPYC)."]}}